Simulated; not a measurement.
{"step": "Ge• + H₂O → Ge–OH + H", "site": "a dangling bond on Ge, backed by two Ge and one Si", "place": "0.5 Å into the Si₀.₂₅Ge₀.₇₅ from interface 2, relaxed Si₀.₂₅Ge₀.₇₅(001) under SiO₂", "stack": "SiO₂ on relaxed Si₀.₂₅Ge₀.₇₅(001)", "series": ["a molecule that passivates one dangling bond and frees an H atom (at H109, a dangling bond on Ge, backed by two Ge and one Si) in a stack of SiO₂ on relaxed Si₀.₂₅Ge₀.₇₅(001), by the molecule", "the step X• + H₂O → X–OH + H (X is the site's own atom), at the dangling bonds in a stack of SiO₂ on relaxed Si₀.₂₅Ge₀.₇₅(001)", "X• + H₂O → X–OH + H (X is the site's own atom), at the dangling bond that H109 leaves in a stack of SiO₂ on relaxed Si₀.₇₅Ge₀.₂₅(001), and in stacks of the same bonding, by the channel's share of Ge"], "model": "The clean cell has 212 atoms and is 11.2 × 11.2 Å in the plane. It repeats 18 Å of Si₀.₂₅Ge₀.₇₅ and 12 Å of amorphous SiO₂, with no vacuum. In the plane the Si₀.₂₅Ge₀.₇₅ has r²SCAN's lattice constant (a = 5.611 Å). The alloy is ordered, but its atoms that bond to the film's anions are all Si, and those that bear H are Ge. Its band edges are those of a 16-atom cell of another order, which in r²SCAN lay within 0.06 eV (about 10% of the gap) of the mean of six random 64-atom ones. The film is one small, fully bonded network of about 2.2 g/cm³, which stands in for the glass. The channel's atoms with one, two and three bonds to O number 5, 2 and 1 at interface 1, and 4, 3 and 2 at interface 2. The cell has the bonds of a model of SiO₂ on relaxed Si₀.₅Ge₀.₅(001). That is one of 48 networks that were annealed by switching bonds under a model of springs, with four H atoms on chosen sorts of site. The learned potential PET-MAD relaxed the lowest, and r²SCAN chose among eight for a low energy, a clean gap, a small field in the channel and a usual density. The cell was aged until 47 anneals and pushes with PET-MAD proposed nothing that r²SCAN put 0.01 eV lower. r²SCAN then relaxed its atoms and its period. A real interface has many local structures, and this is only one. The alloy's order has two planes of pure Ge and two of half Ge in turn, which a trend with depth will follow.", "method": "Plane-wave PAW DFT in our DFT code, with waves that fade out about a cutoff of 510 eV and end at 561, the one k-point (¼, ¼, ¼) and 0.01 eV of Gaussian smearing. A model of springs sketched routes for this step, with its possible partners and the sides from which they meet. A learned potential followed those, and proposed 4 routes. The meta-GGA r²SCAN took a single point at each one's top, and relaxed the ends of each, with all atoms free in a fixed lattice. It ran a climbing-image nudged elastic band of five inner images on 3 of them, and the one with about the lowest top is given, with a preference for the named bonds and for low ends. The screened hybrid HSE06 then relaxed that route's ends and band again. The values in the double range-separated hybrid HISS and the long-range corrected hybrid LC-ωPBE are single points on HSE06's structures. The values in r²SCAN+rVV10 and the GGA RPBE are single points on r²SCAN's structures. The periodic images of each stage's fitted dipole are removed by this study's own model of layered dielectrics. Every functional's start, top and end were solved with a search for lower electronic states. This is one step at one site of one model, and another mechanism can be lower. The energies have no vibrations, tunnelling or temperature.", "known_errors": "Against 10 measured activation energies of H₂'s reaction with dangling bonds and of the H's loss, with zero-point terms, HSE06 was 0.35 eV off on average (16% of their size). That missed our marks, but beat predicting no change between like cases. The others' mean misses were: HISS 0.36 eV (17%), r²SCAN 0.39 eV (18%). At the Si and Ge of a channel, its barriers counted from H₂ in the gas were on average 0.33 eV too low (21%), and its energies to free an H atom 0.48 eV too high (18%). Some of the measured barriers count from H₂ dissolved in the oxide, which could move that first error by 0.1 eV (6%) either way. Those are all in Si, SiGe, SiC or SiO₂, and no other material's, passivant's or step's energy was checked. In 162 cases drawn at random, a wider search from another seed found a top over 0.1 eV lower in r²SCAN for 11, by up to 1.05 eV (65% of its barrier). In 124 cases, VASP's r²SCAN barrier on the same structures differed by 0.01 eV on average (0.9%). A site alone was relaxed once from the clean stack's structure, with no search for lower forms. ", "notes": ["In HSE06 and r²SCAN the step between the relaxed ends differs from its name, as Ge3–O213 is bonded at both ends.", "In HSE06 and r²SCAN the H that is given off ends bonded to Si10, and not as a free atom.", "In HSE06 and r²SCAN an atom over 5 Å away moves by over 0.4 Å between the ends, so the energies may include a change in the stack itself.", "In r²SCAN another route's start, with the reactants placed otherwise, lies 0.52 eV under this one's, so the barrier from there is that much higher.", "In HSE06, HISS, LC-ωPBE, r²SCAN, r²SCAN+rVV10 and RPBE the start has an electron in the stack's own bands, or on atoms further from the site. Its energy then may depend on this thin cell, so no barrier or reaction energy uses it."], "conventions": "The reaction energy is the end's less the start's. Each is this route's own local minimum, with the reactants or the products side by side, and their lowest form can lie well under it. Atoms keep their numbers in the clean stack, but for added ones and the site's own H, which follow those, and z runs across the layers. Each near atom is given in one periodic image, so a bond may cross the cell's edge. An IAO charge is an atom's charge in our DFT code's intrinsic atomic orbitals.", "bonds_in_HSE06": {"broken": ["Si10–Ge19", "O213–H215"], "formed": ["Si10–H215"]}, "reverse_barrier_eV": {"HSE06": 0.83, "HISS": 1.02, "LC-ωPBE": 1.12, "r²SCAN": 0.78, "r²SCAN+rVV10": 0.76, "RPBE": 0.67}, "eV over the neutral dangling bond alone and H₂O in the gas": {"top": {"HSE06": 1.13, "HISS": 1.23, "LC-ωPBE": 1.22, "r²SCAN": 0.83, "r²SCAN+rVV10": 0.62, "RPBE": 1.42}, "end": {"HSE06": 0.31, "HISS": 0.2, "LC-ωPBE": 0.1, "r²SCAN": 0.05, "r²SCAN+rVV10": -0.14, "RPBE": 0.76}}, "paths": {"HSE06": {"distance_along_it_angstrom": [0.0, 0.65, 1.44, 2.21, 2.95, 3.29, 3.79], "uncorrected_energy_eV": [0.0, 0.1, 0.23, 0.65, -0.04, -0.15, -0.18], "lengths_angstrom": {"Ge3–O213": [1.98, 1.99, 1.98, 1.87, 1.79, 1.78, 1.79], "Si10–Ge19": [2.46, 2.46, 2.52, 2.67, 3.02, 3.14, 3.15], "Si10–H215": [2.78, 2.74, 2.39, 1.78, 1.5, 1.49, 1.49], "O213–H215": [0.99, 0.98, 0.99, 1.34, 2.2, 2.48, 2.66]}}, "r²SCAN": {"distance_along_it_angstrom": [0.0, 0.68, 1.52, 2.28, 3.23, 3.35, 3.84], "uncorrected_energy_eV": [0.0, 0.07, 0.19, 0.52, -0.21, -0.24, -0.27], "lengths_angstrom": {"Ge3–O213": [2.0, 2.01, 1.99, 1.89, 1.79, 1.79, 1.79], "Si10–Ge19": [2.46, 2.46, 2.52, 2.65, 3.09, 3.13, 3.15], "Si10–H215": [2.8, 2.75, 2.39, 1.79, 1.49, 1.49, 1.49], "O213–H215": [0.99, 0.99, 0.99, 1.33, 2.38, 2.48, 2.65]}}}, "hydrogen's_vibrations_in_r²SCAN": {"moving_atoms_with_all_others_held": ["H215"], "harmonic_modes_per_cm": {"start": [865, 1158, 3176], "top": ["1077i", 875, 1163], "end": [535, 766, 2093]}, "zero_point_energy_to_add_eV": {"barrier": {"H": -0.196, "D": -0.139}, "reverse_barrier": {"H": -0.084, "D": -0.059}, "reaction_energy": {"H": -0.112, "D": -0.079}}}, "rates": {"about": "Estimates as (kT/h) exp(−barrier/kT), with any zero-point term above, and with no entropy or tunnelling. They are for atoms that already lie as at that end, so the supply of a reactant isn't in them. A barrier under 0.15 eV has none, nor has a path with no top between its ends, or an end that is held or that lies over a dip. The isotope ratio is from the harmonic partition functions of the modes above. An error of 0.1 eV is a factor of 18 at 125 °C, and of 6 at 400 °C.", "reverse at 125 °C": {"log10_per_second": {"HSE06": 3.5, "HISS": 1.1, "LC-ωPBE": -0.2, "r²SCAN": 4.1, "r²SCAN+rVV10": 4.4, "RPBE": 5.5}, "spread_in_decades": 5.7, "rate_over_that_with_D_for_every_moving_H": 2.3}, "reverse at 400 °C": {"log10_per_second": {"HSE06": 7.6, "HISS": 6.1, "LC-ωPBE": 5.4, "r²SCAN": 7.9, "r²SCAN+rVV10": 8.1, "RPBE": 8.8}, "spread_in_decades": 3.4, "rate_over_that_with_D_for_every_moving_H": 1.8}}, "electrons_in_HSE06": {"gap of Si₀.₂₅Ge₀.₇₅, eV": 0.83, "start": {"iao_charges": {"O213": -0.64, "H214": 0.4, "H215": 0.39, "Ge3": 0.23}, "hirshfeld_spins": {"Si2": 0.09, "Ge12": 0.08, "Ge3": 0.06, "Ge11": 0.06}}, "top": {"iao_charges": {"O213": -0.68, "H214": 0.39, "H215": 0.15, "Ge3": 0.32}, "hirshfeld_spins": {"Ge19": 0.2, "Si10": 0.16, "H215": 0.11, "O213": 0.1}, "localised orbitals over the valence edge of Si₀.₂₅Ge₀.₇₅": [{"eV": 0.73, "spin": "down", "filling": 0.0, "largest_shares": {"Ge19": 0.17, "H215": 0.13, "Si10": 0.1, "Ge25": 0.09}}]}, "end": {"iao_charges": {"O213": -0.8, "H214": 0.38, "H215": -0.11, "Ge3": 0.41}, "hirshfeld_spins": {"Ge19": 0.42, "Si10": 0.09, "Ge25": 0.07}, "localised orbitals over the valence edge of Si₀.₂₅Ge₀.₇₅": [{"eV": 0.72, "spin": "down", "filling": 0.0, "largest_shares": {"Ge19": 0.31, "H215": 0.07, "Ge25": 0.07, "Si10": 0.05}}]}}, "ends_in_HSE06": {"start": [{"atom": "O213", "bonds_angstrom": {"H215": 0.987, "H214": 0.988, "Ge3": 1.984}, "bond_angles_degrees": [104.2, 105.4, 120.3]}, {"atom": "H214", "bonds_angstrom": {"O213": 0.988}}, {"atom": "H215", "bonds_angstrom": {"O213": 0.987}}, {"atom": "Ge3", "bonds_angstrom": {"O213": 1.984, "Si108": 2.352, "Ge11": 2.453, "Ge12": 2.462}, "bond_angles_degrees": [100.7, 101.3, 103.9, 108.9, 116.3, 122.7]}], "end": [{"atom": "O213", "bonds_angstrom": {"H214": 0.961, "Ge3": 1.786}, "bond_angles_degrees": [108.7]}, {"atom": "H214", "bonds_angstrom": {"O213": 0.961}}, {"atom": "H215", "bonds_angstrom": {"Si10": 1.491}}, {"atom": "Ge3", "bonds_angstrom": {"O213": 1.786, "Si108": 2.344, "Ge12": 2.44, "Ge11": 2.5}, "bond_angles_degrees": [99.1, 104.0, 108.3, 111.5, 115.5, 118.3]}]}, "near_atoms_in_HSE06_angstrom": {"start": {"H215": [0.25, -0.39, -0.9], "O213": [-0.15, -1.16, -1.37], "Si10": [0.11, 1.81, 0.79], "H214": [-0.79, -0.77, -2.01], "O110": [0.91, 1.16, -0.56], "Ge19": [-1.09, 0.27, 2.29], "Ge3": [-1.2, -2.51, -0.38], "O111": [2.81, -0.5, -0.63], "Ge11": [-2.65, -1.08, 0.99], "Si4": [2.41, 0.95, -1.26], "O144": [-2.69, 1.73, -0.71], "Si1": [-1.65, 2.92, -0.26], "O200": [-2.03, -0.16, -2.95], "Si15": [3.28, -1.42, 0.65], "Si28": [0.26, -1.13, 3.68], "Ge18": [1.54, 3.07, 2.27], "O191": [2.28, 0.79, -2.9], "Ge12": [0.34, -3.99, 0.85], "O177": [0.19, 0.1, -4.24], "Si122": [-1.3, 0.68, -4.15], "Si136": [-3.63, -0.59, -2.88], "Si108": [-2.62, -3.3, -2.08], "O145": [-1.43, 2.24, -3.8], "Si118": [1.8, 0.23, -4.36], "O172": [-3.6, -2.19, -2.78], "O163": [-3.4, -4.19, -0.99], "O211": [-2.17, -4.29, -3.28]}, "top, those over 0.1 Å from the start": {"H215": [0.0, 0.0, 0.0], "O213": [-0.05, -0.98, -0.92], "Si10": [0.23, 1.7, 0.48], "H214": [-0.51, -0.57, -1.66], "O110": [1.16, 1.79, -0.95], "Ge3": [-1.12, -2.42, -0.38], "O111": [2.74, -0.29, -0.57], "Si4": [2.56, 1.1, -1.4], "Si15": [3.22, -1.31, 0.62], "Ge18": [1.48, 2.96, 2.16], "O191": [2.54, 0.8, -3.02], "O177": [0.26, 0.17, -4.14], "O163": [-3.29, -4.17, -0.93]}, "end, those over 0.1 Å from the start": {"H215": [0.3, 0.41, 0.75], "O213": [0.26, -1.36, -1.24], "Si10": [0.37, 1.86, 0.4], "H214": [-0.12, -0.89, -1.99], "O110": [1.21, 1.86, -1.04], "Ge19": [-1.3, 0.22, 2.52], "Ge3": [-0.99, -2.42, -0.53], "O111": [2.77, -0.23, -0.56], "Ge11": [-2.55, -1.15, 0.95], "Si4": [2.61, 1.13, -1.44], "Si15": [3.2, -1.29, 0.61], "O191": [2.58, 0.8, -3.05], "O177": [0.27, 0.17, -4.12], "Si122": [-1.24, 0.69, -4.06], "O163": [-3.3, -4.18, -0.92]}}, "other_routes_in_r²SCAN": ["Its top lies 0.37 eV over the given one's.", "Its top lies 0.40 eV over the given one's."], "run_times": ["r²SCAN relaxation in our DFT code (212 atoms): 55 s on 16 vCPUs (AMD EPYC).", "r²SCAN single point with a search for lower states in our DFT code, 2 runs (211 to 212 atoms): 140 to 181 s each on 16 vCPUs (AMD EPYC).", "sketches of the reaction's routes from a model of springs: 4 s on 2 vCPUs (AMD EPYC).", "searches for saddles and their ends with a learned potential, and not DFT (214 atoms): 96 s on one shared H100.", "r²SCAN single point in our DFT code, 4 runs (214 atoms): 92 to 201 s each on 16 vCPUs (AMD EPYC 9755, AMD EPYC 9R45, Intel Xeon).", "r²SCAN relaxation of a reaction's end in our DFT code, 9 runs (211 to 214 atoms): 109 to 551 s each on 16 vCPUs (AMD EPYC, AMD EPYC 9755, Intel Xeon, Intel Xeon 6975P-C).", "r²SCAN elastic band in our DFT code, 3 runs (214 atoms): 1,410 to 3,192 s each on 32 vCPUs (AMD EPYC, AMD EPYC 9755, Intel Xeon).", "r²SCAN single point with a search for lower states in our DFT code, 3 runs (214 atoms): 14 to 23 s each on one H100.", "HSE06 relaxation in our DFT code (212 atoms): 328 s on 16 vCPUs (AMD EPYC).", "HSE06 single point with a search for lower states in our DFT code, 2 runs (211 to 212 atoms): 38 to 40 s each on one H200.", "HSE06 relaxation of a reaction's end in our DFT code, 2 runs (214 atoms): 24 to 28 s each on one H100.", "HSE06 elastic band in our DFT code (214 atoms): 280 s on one H100.", "HSE06 single point with a search for lower states in our DFT code, 3 runs (214 atoms): 42 to 47 s each on one H100.", "HSE06 relaxation of a reaction's end in our DFT code (211 atoms): 26 s on one H200.", "HISS single point with a search for lower states in our DFT code, 4 runs (212 to 214 atoms): 54 to 64 s each on one H100.", "HISS single point with a search for lower states in our DFT code (211 atoms): 66 s on one H200.", "RPBE single point with a search for lower states in our DFT code, 3 runs (214 atoms): 13 to 17 s each on one H100.", "RPBE single point with a search for lower states in our DFT code, 2 runs (211 to 212 atoms): 89 to 142 s each on 16 vCPUs (AMD EPYC).", "r²SCAN+rVV10 single point with a search for lower states in our DFT code, 3 runs (214 atoms): 15 to 24 s each on one H100.", "r²SCAN+rVV10 single point with a search for lower states in our DFT code, 2 runs (211 to 212 atoms): 110 to 167 s each on 16 vCPUs (AMD EPYC).", "LC-ωPBE single point with a search for lower states in our DFT code, 3 runs (214 atoms): 91 to 112 s each on one H100.", "LC-ωPBE single point with a search for lower states in our DFT code, 2 runs (211 to 212 atoms): 75 to 82 s each on one H200.", "r²SCAN displacements of hydrogen in our DFT code, 3 runs (214 atoms): 672 to 785 s each on 16 vCPUs (AMD EPYC 9755, Intel Xeon 6975P-C)."]}